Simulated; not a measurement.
{"formula": "AgPSe", "space_group": "Pnma", "property": "surface energy and work function", "of": {"face": "(0 1 0)", "termination": "half a plane of AgPSe, with AgPSe at 1.83 Å beneath it as cut"}, "method": {"name": "r²SCAN on a slab", "program": "dft", "known_error": "In our r²SCAN tests, work functions were 0.2 eV too low on average and up to 0.7 (37 faces of 16 crystals), and five elements' mean surface energies within 21% of measurement; compounds' are untested."}, "notes": ["The surface stress is rough: in our test on one face of a metal, it went from 0.8 to 1.9 N/m with the mesh and the thickness.", "The cut leaves half of one plane on each side, and a face that ends in a whole plane can have very different values.", "The cut breaks 8.0 Ag–Se (2.69 to 2.70 Å) and 2.7 P–P (2.33 Å) bonds per nm², for the two new faces together.", "The slab is bare and stoichiometric. A learned potential (PET-OMat) chose its cut and starting positions, from which r²SCAN relaxed it. A reconstruction may have been missed, and no other thickness was tried.", "The remaining notes are on the crystal's structure and ground state.", "r²SCAN puts Cu's and Ag's filled d levels too high, so such a compound's gap is typically 0.6 to 1.1 eV too narrow, and can close."], "caution": "Some of these results are doubtful; see the notes after them.", "values": {"surface_energy_J_per_m2": 0.34, "work_function_eV": 5.27, "tensile_surface_stress_averaged_over_directions_N_per_m": 0.4, "outer_atoms_move_out_from_slab_middle_A": {"Ag": -0.91, "P": -0.29, "Se": -0.25}}, "structure": {"cell": {"a": 12.416, "b": 3.653, "c": 6.034}, "sites": [["Ag", "4c", 0.1395, 0.25, 0.0974], ["P", "4c", 0.003, 0.25, 0.38], ["Se", "4c", 0.3391, 0.25, 0.274]], "relaxed_in": "r²SCAN", "starting_structure": "a calculated one from the Alexandria database", "slab": {"atoms": 36, "thickness_A": 11.0, "surface_cell": {"a": 6.03, "b": 12.42, "gamma": 90.0}}}, "ground_state": {"method": "r²SCAN", "program": "dft", "energy_above_hull_meV_per_atom": 62, "magnetic_order": "none"}, "notes_on_the_results": {"notes": ["Relaxing moves Ag atoms by up to 1.2 Å, so the values are of a face that has rearranged, and may no longer end as it was cut.", "The slab has a gap of 0.15 eV, at whose middle the Fermi level is taken.", "The atoms of so soft a crystal can stay where the learned potential left them, with forces under the limit, so the outer atoms' moves are unsure.", "Another cut of this face gives 0.28 J/m²."]}, "run_times": {"this_property": ["The learned potential PET-OMat, first guess at the structure, which DFT may not use (12 atoms): 14 s on 4 vCPUs (Intel Xeon).", "The learned potential PET-OMat, screening and relaxations of candidate slabs, 3 runs (at most 112 atoms): from 59 s (1 face) to 5.9 min (12 faces) on 16 vCPUs (AMD EPYC), summing to 9.0 min.", "r²SCAN relaxation in a fixed cell, 4 runs (cell with vacuum): from 19 s (12 atoms, 60 k-points, 5 steps) to 88 s (48 atoms, 18 k-points, 7 steps) on 16 vCPUs (AMD EPYC), summing to 3.7 min.", "r²SCAN single point (12 atoms, 135 k-points, cell with vacuum): 32 s on 4 vCPUs (AMD EPYC).", "r²SCAN single point, 6 runs: from 17 s (12 atoms, 810 k-points) to 70 s (36 atoms, 45 k-points, cell with vacuum) on 16 vCPUs, summing to 3.9 min.", "r²SCAN single point with band energies (36 atoms, 45 k-points, bands at 14 k-points, cell with vacuum): 88 s on 16 vCPUs (AMD EPYC).", "Together these used 4.9 vCPU-hours.", "These runs were for 4 cuts of its faces together."]}}